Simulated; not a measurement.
{"material": "amorphous Si₀.₈Ta₀.₂O₂.₁ on InGaAs₂", "family": "amorphous insulators on silicon, germanium and other cubic channels", "design": {"channel": "InGaAs2", "host": "Si", "guest": "Ta", "share": 0.2, "nitrogen": 0}, "what": "one periodic stack of amorphous Si₀.₈Ta₀.₂O₂.₁ and InGaAs₂(001), with two interfaces", "formula": "Ga24In24Ta10As40O117Si40", "method": "A stack is periodic, with two abrupt interfaces on InGaAs₂(001), and has no native oxide, interlayer, hydrogen or fixed charge. Both of the channel's faces end in Ga and In. The insulator has just enough extra anions to take the electrons of the faces' cut bonds. The channel is an unstrained, ordered cell of eight atoms, and not a random alloy. The insulator was melted and quenched between the faces by the learned potential PET-MAD, with every mass set to 25 u, under restraints that keep the channel whole, its back bonds free of anions, the anions apart and the film unpolarised. Then r²SCAN relaxed it for up to about eight steps at one k-point, with the channel's inner planes held, and lined up the two sides by the potentials at their atoms. The insulator's edges are medians over 6 cells of the glass alone, which PET-MAD quenched and r²SCAN relaxed. They are from PBE0 with 1/ε∞ of exact exchange, in one snapshot of PET-MAD's zero-point and 300 K vibrations. The channel's edges are HSE06's at r²SCAN's lattice, with the valence edge raised as spin–orbit coupling raises r²SCAN's. The code is our DFT code, but for the channel's lattice and spin–orbit shift and the glass's ε∞, which are VASP's.", "check_against_measurements": {"summary": "This method failed its check, against internal photoemission from one group on 12 channels and photoemission from seven groups on silicon. Between channels, a change in the insulator's conduction edge over the channel's valence edge was 0.68 eV off (root mean square), where 0.5 was allowed and predicting no change gives 0.70. A change of insulator was 0.69 eV off for electrons, against 0.64, and 0.87 for holes, against 0.92. Without silica, both were about twice as far off as predicting no change. Against internal photoemission, the conduction edges of insulators other than silica lay 0.5 eV too low on silicon, on average, and 0.5 eV too high on germanium. Barriers for holes were 0.7 eV too high on average, and Al₂O₃'s and HfO₂'s on silicon 0.9 to 2.3 eV too high. Nine of the alloy channels weren't compared, SiGe among them. The channel's gap, which the barrier for electrons subtracts, is unchecked, as are the density, the permittivity and the bonds.", "properties": {}}, "caveats": ["The potential feels no long-range field, and it sets where the ions near the interface end up, and so the interface's dipole. Melting eight pairs again in r²SCAN moved their mean barriers by up to 0.7 eV, and the standard errors leave that out.", "A stack has a gap if r²SCAN gives it over 0.3 eV at its one k-point. The others are averaged in, and the mean is unsound if they are the majority.", "By our own rule, a cell is partly crystallised if its cations' strongest Bragg peak is over half a perfect crystal's. Glassy ones have 0.15 to 0.4 of it, and some lie between.", "The hybrid's gaps of these glasses can miss those of real films by about 2 eV either way. Silica's is 9.9 eV against a measured 8.9 (Afanas'ev and Stesmans, 2000)."], "this_stack": {"electron_barrier_ev": 4.033, "hole_barrier_ev": 3.694, "r2scan_gap_at_one_k_point_ev": 1.441}, "mean_of_all_stacks": {"electron_barrier_ev": 3.354, "hole_barrier_ev": 4.369, "percent_with_a_gap": 100.0}, "partly_crystallised": false, "strongest_bragg_peak_of_the_cations": 0.208, "mean_atom_of_the_channel_faces": {"bonds_to_insulator_anions": 2.125, "bonds_to_insulator_cations": 0.312, "bonds_along_the_face": 0.0, "share_with_under_four_bonds": 0.062}, "largest_force_left_ev_angstrom": 0.086, "quench_ps": 13.8, "structure_from_learned_potential": {"lattice_angstrom": [[11.782, 0.0, 0.0], [0.0, 11.782, 0.0], [0.0, 0.0, 33.988]], "sites_fractional": [["Ga", 0.9791, 0.9734, 0.4272], ["In", 0.2714, 0.2778, 0.4242], ["Ga", 0.0174, 0.5099, 0.4268], ["In", 0.2019, 0.7295, 0.4463], ["Ga", 0.5249, 0.9961, 0.4295], ["In", 0.7455, 0.2154, 0.431], ["Ga", 0.476, 0.4886, 0.4215], ["In", 0.7502, 0.7398, 0.447], ["As", 0.1264, 0.3841, 0.3821], ["As", 0.3987, 0.1273, 0.3899], ["As", 0.1192, 0.8642, 0.3904], ["As", 0.3773, 0.6472, 0.3949], ["As", 0.6217, 0.3684, 0.3922], ["As", 0.8922, 0.122, 0.3846], ["As", 0.6273, 0.8591, 0.3901], ["As", 0.879, 0.6311, 0.3935], ["Ga", 0.0049, 0.2524, 0.3446], ["In", 0.2521, 0.0013, 0.3483], ["Ga", 0.9965, 0.7503, 0.3472], ["In", 0.2647, 0.5153, 0.345], ["Ga", 0.5016, 0.251, 0.3451], ["In", 0.7482, 0.9943, 0.3464], ["Ga", 0.502, 0.754, 0.347], ["In", 0.754, 0.5042, 0.3479], ["As", 0.1151, 0.125, 0.3033], ["As", 0.385, 0.375, 0.3033], ["As", 0.1151, 0.625, 0.3033], ["As", 0.385, 0.875, 0.3033], ["As", 0.6151, 0.125, 0.3033], ["As", 0.885, 0.375, 0.3033], ["As", 0.6151, 0.625, 0.3033], ["As", 0.885, 0.875, 0.3033], ["Ga", 0.0, 0.0, 0.26], ["In", 0.25, 0.25, 0.26], ["Ga", 0.0, 0.5, 0.26], ["In", 0.25, 0.75, 0.26], ["Ga", 0.5, 0.0, 0.26], ["In", 0.75, 0.25, 0.26], ["Ga", 0.5, 0.5, 0.26], ["In", 0.75, 0.75, 0.26], ["As", 0.1151, 0.375, 0.2167], ["As", 0.385, 0.125, 0.2167], ["As", 0.1151, 0.875, 0.2167], ["As", 0.385, 0.625, 0.2167], ["As", 0.6151, 0.375, 0.2167], ["As", 0.885, 0.125, 0.2167], ["As", 0.6151, 0.875, 0.2167], ["As", 0.885, 0.625, 0.2167], ["Ga", 0.0, 0.25, 0.1733], ["In", 0.25, 0.0, 0.1733], ["Ga", 0.0, 0.75, 0.1733], ["In", 0.25, 0.5, 0.1733], ["Ga", 0.5, 0.25, 0.1733], ["In", 0.75, 0.0, 0.1733], ["Ga", 0.5, 0.75, 0.1733], ["In", 0.75, 0.5, 0.1733], ["As", 0.1151, 0.125, 0.13], ["As", 0.385, 0.375, 0.13], ["As", 0.1151, 0.625, 0.13], ["As", 0.385, 0.875, 0.13], ["As", 0.6151, 0.125, 0.13], ["As", 0.885, 0.375, 0.13], ["As", 0.6151, 0.625, 0.13], ["As", 0.885, 0.875, 0.13], ["Ga", 0.004, 0.9999, 0.0848], ["In", 0.2422, 0.2588, 0.085], ["Ga", 0.998, 0.505, 0.0881], ["In", 0.2549, 0.7462, 0.0859], ["Ga", 0.4981, 0.0008, 0.088], ["In", 0.7609, 0.2406, 0.0873], ["Ga", 0.4931, 0.5092, 0.0887], ["In", 0.7382, 0.7619, 0.087], ["As", 0.1205, 0.4008, 0.043], ["As", 0.3697, 0.1088, 0.043], ["As", 0.1175, 0.8613, 0.0401], ["As", 0.3951, 0.6317, 0.0404], ["As", 0.6059, 0.3724, 0.0522], ["As", 0.9074, 0.1378, 0.041], ["As", 0.612, 0.8925, 0.0414], ["As", 0.8683, 0.624, 0.05], ["Ga", 0.0025, 0.2972, 0.9928], ["In", 0.268, 0.9603, 0.9942], ["Ga", 0.9804, 0.7351, 0.0028], ["In", 0.2493, 0.5279, 0.9936], ["Ga", 0.5133, 0.225, 0.0147], ["In", 0.761, 0.0182, 0.0029], ["Ga", 0.4992, 0.7683, 0.9965], ["In", 0.7472, 0.4759, 0.008], ["Si", 0.3795, 0.3527, 0.5018], ["O", 0.2947, 0.6837, 0.6574], ["Si", 0.4097, 0.3487, 0.9317], ["O", 0.8819, 0.3588, 0.7982], ["O", 0.6629, 0.3083, 0.7161], ["O", 0.2474, 0.45, 0.7912], ["O", 0.443, 0.8343, 0.6757], ["O", 0.0718, 0.9841, 0.8452], ["Si", 0.4129, 0.8895, 0.5701], ["Ta", 0.8128, 0.6821, 0.5637], ["O", 0.856, 0.2024, 0.4764], ["Si", 0.0094, 0.3369, 0.6949], ["Si", 0.9601, 0.6579, 0.6475], ["Si", 0.5128, 0.5836, 0.7964], ["Si", 0.9596, 0.2899, 0.4764], ["O", 0.0902, 0.6164, 0.648], ["O", 0.7918, 0.1627, 0.7612], ["Si", 0.312, 0.7997, 0.6824], ["Si", 0.8493, 0.3506, 0.6253], ["Ta", 0.3293, 0.1666, 0.8359], ["O", 0.8222, 0.2157, 0.6231], ["O", 0.8352, 0.9056, 0.442], ["Ta", 0.5499, 0.8653, 0.7837], ["O", 0.7729, 0.9914, 0.9444], ["O", 0.9065, 0.8155, 0.5727], ["O", 0.2307, 0.9016, 0.6655], ["O", 0.0842, 0.9184, 0.6051], ["O", 0.6459, 0.2991, 0.7941], ["Si", 0.8626, 0.892, 0.9381], ["O", 0.4462, 0.5124, 0.7634], ["O", 0.4397, 0.5941, 0.8381], ["O", 0.6586, 0.8653, 0.6648], ["Si", 0.8484, 0.4203, 0.538], ["Si", 0.2105, 0.9445, 0.6202], ["O", 0.8958, 0.8517, 0.9828], ["O", 0.916, 0.2397, 0.951], ["O", 0.9095, 0.283, 0.7214], ["O", 0.3834, 0.4118, 0.4576], ["O", 0.6054, 0.7227, 0.4819], ["O", 0.9068, 0.621, 0.6059], ["O", 0.5369, 0.4808, 0.628], ["Si", 0.2009, 0.4268, 0.8353], ["O", 0.3374, 0.7247, 0.8881], ["O", 0.922, 0.4422, 0.9894], ["O", 0.9222, 0.4557, 0.9138], ["Si", 0.3182, 0.941, 0.492], ["O", 0.6192, 0.5177, 0.8166], ["O", 0.2525, 0.8216, 0.4929], ["O", 0.5922, 0.9346, 0.5105], ["Si", 0.2192, 0.5788, 0.642], ["O", 0.2796, 0.0563, 0.8692], ["O", 0.9797, 0.9405, 0.9167], ["O", 0.7749, 0.4964, 0.739], ["Si", 0.5326, 0.9162, 0.6526], ["Ta", 0.8405, 0.3089, 0.9099], ["Si", 0.7105, 0.6882, 0.9338], ["O", 0.9572, 0.3763, 0.6533], ["O", 0.5073, 0.3186, 0.5133], ["Ta", 0.1023, 0.047, 0.7941], ["O", 0.5054, 0.9225, 0.6049], ["O", 0.6984, 0.6024, 0.5957], ["Si", 0.8788, 0.905, 0.4898], ["Si", 0.6646, 0.5295, 0.6339], ["O", 0.2527, 0.4684, 0.6676], ["O", 0.2079, 0.0675, 0.9507], ["O", 0.4666, 0.7847, 0.5447], ["O", 0.2512, 0.121, 0.7913], ["O", 0.0047, 0.9559, 0.4813], ["O", 0.2669, 0.3112, 0.8497], ["O", 0.8775, 0.9943, 0.6166], ["Si", 0.1849, 0.1577, 0.4987], ["Si", 0.9771, 0.3037, 0.8256], ["Ta", 0.5892, 0.1729, 0.6954], ["O", 0.0826, 0.4378, 0.7185], ["O", 0.6456, 0.151, 0.531], ["O", 0.2317, 0.5441, 0.8588], ["Si", 0.1932, 0.2009, 0.9358], ["O", 0.529, 0.1503, 0.7483], ["Ta", 0.6007, 0.4918, 0.8712], ["Si", 0.1523, 0.1757, 0.5901], ["Si", 0.2878, 0.7643, 0.9313], ["O", 0.4883, 0.1455, 0.8263], ["O", 0.9574, 0.3656, 0.516], ["O", 0.8791, 0.3966, 0.5827], ["O", 0.0226, 0.1627, 0.6021], ["O", 0.6857, 0.7756, 0.5531], ["O", 0.5079, 0.272, 0.956], ["O", 0.2367, 0.662, 0.9553], ["O", 0.1814, 0.3106, 0.5906], ["Si", 0.919, 0.1196, 0.629], ["O", 0.75, 0.73, 0.7248], ["O", 0.0085, 0.6351, 0.9612], ["Si", 0.3147, 0.6511, 0.8486], ["O", 0.1615, 0.1428, 0.5438], ["Si", 0.2018, 0.3849, 0.7], ["O", 0.0849, 0.2218, 0.4738], ["O", 0.4126, 0.9366, 0.4579], ["O", 0.6168, 0.9069, 0.8265], ["O", 0.6425, 0.6243, 0.8977], ["O", 0.6459, 0.1625, 0.9905], ["O", 0.2285, 0.0435, 0.4784], ["O", 0.1183, 0.5839, 0.4566], ["Si", 0.5121, 0.3486, 0.6192], ["O", 0.6396, 0.0833, 0.4578], ["O", 0.8532, 0.772, 0.5003], ["O", 0.7402, 0.4159, 0.6411], ["O", 0.9498, 0.7963, 0.649], ["O", 0.4204, 0.3068, 0.7905], ["Si", 0.6481, 0.2479, 0.9523], ["O", 0.5188, 0.0416, 0.6711], ["O", 0.6156, 0.7249, 0.9647], ["O", 0.7051, 0.2069, 0.9124], ["O", 0.2891, 0.7778, 0.7297], ["O", 0.7891, 0.5891, 0.9558], ["O", 0.2456, 0.5315, 0.5975], ["O", 0.3169, 0.2505, 0.9211], ["O", 0.4808, 0.4003, 0.8939], ["O", 0.5471, 0.7046, 0.78], ["O", 0.1068, 0.1622, 0.9005], ["O", 0.2953, 0.2452, 0.489], ["O", 0.7994, 0.7818, 0.9171], ["O", 0.3115, 0.3565, 0.7266], ["O", 0.7149, 0.367, 0.9584], ["Si", 0.9536, 0.8805, 0.611], ["O", 0.9601, 0.1154, 0.6744], ["O", 0.8952, 0.6051, 0.6851], ["O", 0.7265, 0.3622, 0.5255], ["Ta", 0.1211, 0.9977, 0.898], ["Si", 0.6207, 0.2832, 0.539], ["O", 0.2781, 0.722, 0.8093], ["O", 0.521, 0.2672, 0.6567], ["O", 0.8393, 0.5558, 0.5291], ["O", 0.5951, 0.3007, 0.5847], ["O", 0.8336, 0.932, 0.7138], ["O", 0.8002, 0.9977, 0.5125], ["O", 0.9134, 0.258, 0.8654], ["Si", 0.5874, 0.7983, 0.5212], ["O", 0.3126, 0.4196, 0.5355], ["O", 0.229, 0.0822, 0.614], ["O", 0.1423, 0.287, 0.9671], ["O", 0.3919, 0.9001, 0.7853], ["O", 0.0454, 0.1953, 0.8087], ["Si", 0.922, 0.5337, 0.9525], ["O", 0.3794, 0.8329, 0.9629], ["O", 0.1331, 0.2712, 0.685], ["Si", 0.2803, 0.8234, 0.7751], ["O", 0.7314, 0.1124, 0.6878], ["Si", 0.7733, 0.602, 0.7077], ["O", 0.365, 0.4427, 0.9602], ["Si", 0.2787, 0.4052, 0.5824], ["Si", 0.7205, 0.8562, 0.7081], ["Ta", 0.8695, 0.0879, 0.7207], ["O", 0.2002, 0.8671, 0.9196], ["Si", 0.6732, 0.0424, 0.5039], ["O", 0.6713, 0.5945, 0.6754], ["Si", 0.5343, 0.2232, 0.7886], ["O", 0.9416, 0.3784, 0.4406], ["O", 0.6301, 0.9134, 0.7391], ["Ta", 0.7712, 0.334, 0.7564], ["O", 0.1717, 0.904, 0.7798], ["O", 0.0007, 0.042, 0.7531], ["Si", 0.3569, 0.408, 0.767], ["O", 0.2967, 0.8671, 0.5943], ["O", 0.3708, 0.9782, 0.5352], ["O", 0.7232, 0.4085, 0.8784], ["O", 0.3854, 0.3448, 0.6026], ["O", 0.0678, 0.4028, 0.8376]]}, "structure_after_r2scan": {"lattice_angstrom": [[11.782, 0.0, 0.0], [0.0, 11.782, 0.0], [0.0, 0.0, 33.988]], "sites_fractional": [["Ga", 0.9748, 0.969, 0.4286], ["In", 0.2693, 0.2724, 0.4232], ["Ga", 0.0148, 0.4998, 0.4274], ["In", 0.1965, 0.722, 0.4475], ["Ga", 0.5197, 0.9923, 0.43], ["In", 0.7409, 0.2103, 0.4317], ["Ga", 0.4716, 0.4859, 0.4227], ["In", 0.7439, 0.7344, 0.4465], ["As", 0.1233, 0.3776, 0.3819], ["As", 0.3974, 0.1241, 0.3894], ["As", 0.115, 0.8598, 0.3917], ["As", 0.3742, 0.6448, 0.3955], ["As", 0.6172, 0.3651, 0.3933], ["As", 0.8891, 0.1179, 0.3852], ["As", 0.6222, 0.8554, 0.3905], ["As", 0.8779, 0.6259, 0.3944], ["Ga", 0.0006, 0.2481, 0.3446], ["In", 0.2482, 0.9965, 0.3491], ["Ga", 0.9939, 0.7472, 0.3477], ["In", 0.2619, 0.5119, 0.3457], ["Ga", 0.5003, 0.25, 0.345], ["In", 0.7451, 0.9904, 0.3468], ["Ga", 0.4989, 0.7502, 0.347], ["In", 0.7511, 0.5007, 0.3487], ["As", 0.1151, 0.125, 0.3033], ["As", 0.385, 0.375, 0.3033], ["As", 0.1151, 0.625, 0.3033], ["As", 0.385, 0.875, 0.3033], ["As", 0.6151, 0.125, 0.3033], ["As", 0.885, 0.375, 0.3033], ["As", 0.6151, 0.625, 0.3033], ["As", 0.885, 0.875, 0.3033], ["Ga", 0.0, 0.0, 0.26], ["In", 0.25, 0.25, 0.26], ["Ga", 0.0, 0.5, 0.26], ["In", 0.25, 0.75, 0.26], ["Ga", 0.5, 0.0, 0.26], ["In", 0.75, 0.25, 0.26], ["Ga", 0.5, 0.5, 0.26], ["In", 0.75, 0.75, 0.26], ["As", 0.1151, 0.375, 0.2167], ["As", 0.385, 0.125, 0.2167], ["As", 0.1151, 0.875, 0.2167], ["As", 0.385, 0.625, 0.2167], ["As", 0.6151, 0.375, 0.2167], ["As", 0.885, 0.125, 0.2167], ["As", 0.6151, 0.875, 0.2167], ["As", 0.885, 0.625, 0.2167], ["Ga", 0.0, 0.25, 0.1733], ["In", 0.25, 0.0, 0.1733], ["Ga", 0.0, 0.75, 0.1733], ["In", 0.25, 0.5, 0.1733], ["Ga", 0.5, 0.25, 0.1733], ["In", 0.75, 0.0, 0.1733], ["Ga", 0.5, 0.75, 0.1733], ["In", 0.75, 0.5, 0.1733], ["As", 0.1151, 0.125, 0.13], ["As", 0.385, 0.375, 0.13], ["As", 0.1151, 0.625, 0.13], ["As", 0.385, 0.875, 0.13], ["As", 0.6151, 0.125, 0.13], ["As", 0.885, 0.375, 0.13], ["As", 0.6151, 0.625, 0.13], ["As", 0.885, 0.875, 0.13], ["Ga", 0.0027, 0.0, 0.0844], ["In", 0.2402, 0.2605, 0.0849], ["Ga", 0.9968, 0.5058, 0.0879], ["In", 0.2523, 0.7481, 0.0852], ["Ga", 0.4971, 0.0013, 0.0876], ["In", 0.7593, 0.2418, 0.0871], ["Ga", 0.4917, 0.5102, 0.0886], ["In", 0.7374, 0.7627, 0.0866], ["As", 0.1169, 0.4007, 0.0421], ["As", 0.366, 0.1083, 0.0429], ["As", 0.113, 0.8609, 0.0388], ["As", 0.3933, 0.632, 0.0401], ["As", 0.6028, 0.3723, 0.0517], ["As", 0.9053, 0.1378, 0.0405], ["As", 0.6095, 0.8919, 0.0405], ["As", 0.8665, 0.6235, 0.0491], ["Ga", 0.9973, 0.2941, 0.9922], ["In", 0.2671, 0.9586, 0.9938], ["Ga", 0.9772, 0.7327, 0.001], ["In", 0.2457, 0.5285, 0.9936], ["Ga", 0.5087, 0.225, 0.0147], ["In", 0.7578, 0.018, 0.0022], ["Ga", 0.495, 0.7687, 0.9954], ["In", 0.7436, 0.4762, 0.0073], ["Si", 0.3713, 0.3451, 0.5015], ["O", 0.2891, 0.6746, 0.6581], ["Si", 0.4032, 0.346, 0.9312], ["O", 0.8757, 0.3527, 0.7961], ["O", 0.6554, 0.3013, 0.7148], ["O", 0.2394, 0.4474, 0.7905], ["O", 0.4387, 0.8244, 0.6756], ["O", 0.0621, 0.9809, 0.8437], ["Si", 0.4081, 0.881, 0.5704], ["Ta", 0.8099, 0.6734, 0.5613], ["O", 0.853, 0.1904, 0.4763], ["Si", 0.0004, 0.327, 0.6922], ["Si", 0.9543, 0.6471, 0.6449], ["Si", 0.5048, 0.5759, 0.7947], ["Si", 0.955, 0.2798, 0.4771], ["O", 0.0849, 0.6083, 0.6475], ["O", 0.7841, 0.1567, 0.7598], ["Si", 0.3076, 0.7909, 0.6828], ["Si", 0.8377, 0.341, 0.6238], ["Ta", 0.3222, 0.1643, 0.8343], ["O", 0.8132, 0.2059, 0.6204], ["O", 0.8325, 0.8982, 0.4428], ["Ta", 0.545, 0.8562, 0.7834], ["O", 0.7675, 0.9899, 0.9437], ["O", 0.9023, 0.8086, 0.571], ["O", 0.2262, 0.8928, 0.666], ["O", 0.0784, 0.9067, 0.6061], ["O", 0.6376, 0.2937, 0.7926], ["Si", 0.8562, 0.8894, 0.9372], ["O", 0.4383, 0.5037, 0.7617], ["O", 0.431, 0.5878, 0.8361], ["O", 0.6542, 0.8587, 0.6647], ["Si", 0.8377, 0.4118, 0.5358], ["Si", 0.2043, 0.9358, 0.6209], ["O", 0.8898, 0.8488, 0.982], ["O", 0.91, 0.2379, 0.9503], ["O", 0.8994, 0.2753, 0.7189], ["O", 0.3776, 0.4076, 0.4579], ["O", 0.6008, 0.714, 0.4825], ["O", 0.9096, 0.6117, 0.6019], ["O", 0.5308, 0.4744, 0.6267], ["Si", 0.1925, 0.4239, 0.8347], ["O", 0.335, 0.7167, 0.8882], ["O", 0.9177, 0.441, 0.9884], ["O", 0.915, 0.4523, 0.9129], ["Si", 0.3146, 0.9329, 0.4922], ["O", 0.6118, 0.5119, 0.8149], ["O", 0.2509, 0.8126, 0.4938], ["O", 0.5879, 0.9255, 0.5107], ["Si", 0.214, 0.5704, 0.6419], ["O", 0.2701, 0.0536, 0.8667], ["O", 0.9736, 0.9358, 0.9157], ["O", 0.7672, 0.4905, 0.7372], ["Si", 0.5274, 0.9074, 0.6528], ["Ta", 0.8337, 0.3057, 0.9093], ["Si", 0.7044, 0.6857, 0.9326], ["O", 0.9502, 0.3637, 0.65], ["O", 0.498, 0.3094, 0.5134], ["Ta", 0.0963, 0.0443, 0.7931], ["O", 0.5007, 0.9141, 0.6052], ["O", 0.6992, 0.5911, 0.5949], ["Si", 0.8746, 0.896, 0.4907], ["Si", 0.659, 0.5216, 0.633], ["O", 0.2461, 0.4595, 0.6676], ["O", 0.2073, 0.0604, 0.9489], ["O", 0.462, 0.7755, 0.5454], ["O", 0.2441, 0.1208, 0.7894], ["O", 0.0009, 0.9461, 0.4826], ["O", 0.2578, 0.3081, 0.8489], ["O", 0.8706, 0.9845, 0.6157], ["Si", 0.1821, 0.1494, 0.4986], ["Si", 0.9701, 0.3007, 0.8247], ["Ta", 0.5811, 0.1662, 0.6939], ["O", 0.0716, 0.4285, 0.7161], ["O", 0.6383, 0.1421, 0.5314], ["O", 0.2239, 0.5405, 0.8584], ["Si", 0.1891, 0.1943, 0.9353], ["O", 0.5183, 0.1471, 0.7467], ["Ta", 0.594, 0.4887, 0.87], ["Si", 0.1463, 0.1677, 0.5904], ["Si", 0.2836, 0.7629, 0.9303], ["O", 0.4816, 0.139, 0.8248], ["O", 0.9498, 0.3544, 0.5169], ["O", 0.8575, 0.392, 0.5813], ["O", 0.0143, 0.1504, 0.5987], ["O", 0.6806, 0.7666, 0.5539], ["O", 0.502, 0.2716, 0.956], ["O", 0.2314, 0.6648, 0.9562], ["O", 0.1745, 0.3028, 0.5933], ["Si", 0.9112, 0.1112, 0.6268], ["O", 0.7498, 0.7228, 0.723], ["O", 0.0035, 0.6329, 0.9592], ["Si", 0.308, 0.6465, 0.8482], ["O", 0.1677, 0.1386, 0.5444], ["Si", 0.1919, 0.3751, 0.6991], ["O", 0.0797, 0.2122, 0.4749], ["O", 0.408, 0.9294, 0.4578], ["O", 0.6111, 0.888, 0.8273], ["O", 0.636, 0.6209, 0.8967], ["O", 0.6417, 0.163, 0.9907], ["O", 0.2235, 0.0338, 0.4787], ["O", 0.1154, 0.5751, 0.457], ["Si", 0.5073, 0.3423, 0.6173], ["O", 0.6363, 0.0755, 0.4583], ["O", 0.8466, 0.7626, 0.5004], ["O", 0.7323, 0.4071, 0.6425], ["O", 0.9382, 0.7848, 0.6475], ["O", 0.4116, 0.3017, 0.7904], ["Si", 0.6421, 0.2473, 0.9522], ["O", 0.5114, 0.0326, 0.6711], ["O", 0.6104, 0.7215, 0.964], ["O", 0.6977, 0.2046, 0.9122], ["O", 0.2852, 0.7707, 0.7302], ["O", 0.784, 0.5878, 0.9547], ["O", 0.2416, 0.5231, 0.5976], ["O", 0.3116, 0.2467, 0.9203], ["O", 0.4742, 0.3987, 0.8936], ["O", 0.5371, 0.6966, 0.7773], ["O", 0.1001, 0.1573, 0.9005], ["O", 0.2922, 0.2356, 0.4873], ["O", 0.7922, 0.7802, 0.916], ["O", 0.2991, 0.346, 0.7269], ["O", 0.7096, 0.3661, 0.9579], ["Si", 0.9467, 0.8711, 0.6101], ["O", 0.9522, 0.1111, 0.6721], ["O", 0.8861, 0.5912, 0.6812], ["O", 0.7177, 0.3529, 0.5212], ["Ta", 0.114, 0.9936, 0.8963], ["Si", 0.6139, 0.2753, 0.5378], ["O", 0.2699, 0.7197, 0.8097], ["O", 0.5145, 0.2594, 0.6546], ["O", 0.8302, 0.5468, 0.5259], ["O", 0.5947, 0.2986, 0.5835], ["O", 0.8301, 0.927, 0.7125], ["O", 0.7952, 0.9885, 0.5132], ["O", 0.9053, 0.2559, 0.8642], ["Si", 0.5828, 0.7894, 0.5218], ["O", 0.2979, 0.4081, 0.5347], ["O", 0.2199, 0.0739, 0.6153], ["O", 0.138, 0.2768, 0.9676], ["O", 0.3879, 0.8949, 0.7853], ["O", 0.04, 0.193, 0.8082], ["Si", 0.9164, 0.5316, 0.9512], ["O", 0.3754, 0.8328, 0.9614], ["O", 0.1248, 0.2615, 0.6834], ["Si", 0.2754, 0.8197, 0.7751], ["O", 0.7236, 0.1064, 0.6864], ["Si", 0.7669, 0.5946, 0.7055], ["O", 0.3569, 0.44, 0.9594], ["Si", 0.2711, 0.396, 0.5822], ["Si", 0.7175, 0.8497, 0.7076], ["Ta", 0.8629, 0.0838, 0.7192], ["O", 0.1956, 0.8622, 0.9162], ["Si", 0.6686, 0.0336, 0.5044], ["O", 0.6626, 0.5899, 0.6741], ["Si", 0.5257, 0.2177, 0.7874], ["O", 0.9373, 0.3695, 0.4416], ["O", 0.6284, 0.9047, 0.7394], ["Ta", 0.7628, 0.3285, 0.7551], ["O", 0.1677, 0.9021, 0.7789], ["O", 0.9954, 0.0413, 0.7518], ["Si", 0.347, 0.4015, 0.7663], ["O", 0.2912, 0.8605, 0.5945], ["O", 0.3681, 0.9699, 0.5354], ["O", 0.7159, 0.4051, 0.8776], ["O", 0.3821, 0.3362, 0.5996], ["O", 0.0589, 0.4016, 0.8364]]}, "definitions": "The barrier for holes is the channel's valence edge less the insulator's, and that for electrons is the insulator's conduction edge less the channel's. By our own rule, the glass's valence edge passes over one filled level for every 20 anions, which in oxides usually puts it 0.2 to 0.7 eV under the highest, and with nitrogen can put it further. Its conduction edge passes over up to as many empty levels that are spread over fewer than ten atoms.", "run_times": ["r²SCAN and HSE06 on the channel's crystal in our DFT code (8 atoms): 279 s on 16 vCPUs (AMD EPYC).", "melt, quench and vibrations of the glass with PET-MAD, 6 runs (124 atoms): 1,035 to 2,204 s each on 4 vCPUs (AMD EPYC, Intel Xeon).", "r²SCAN relaxation of the glass in our DFT code, 6 runs (124 atoms): 179 to 843 s each on 16 vCPUs (AMD EPYC).", "levels of the glass in our DFT code, once with HSE06 and twice with dielectric-dependent PBE0, 6 runs (124 atoms): 319 to 1,192 s each on 16 vCPUs (AMD EPYC, Intel Xeon).", "melt and quench of the insulator on the channel with PET-MAD, 10 runs (255 atoms): 562 to 2,476 s each on 16 vCPUs (AMD EPYC, Intel Xeon).", "r²SCAN relaxation of the stack in our DFT code, 10 runs (255 atoms): 266 to 487 s each on 16 vCPUs (AMD EPYC, Intel Xeon)."]}